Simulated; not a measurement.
{"material": "P6₃/mmc BN(0001) on Pm-3m RuAl(111)", "what": "A dielectric film's permittivity, and the inverse capacitance of its ideal interface, calculated in r²SCAN+rVV10", "check_against_measurements": "The interface capacitance from this method failed its check against measurements, so it is only an ideal, abrupt interface's and shouldn't be taken for a real device's. On six measured capacitors it did worse than guessing, being about 60 m²/F too low for two of amorphous Al₂O₃, for which sapphire stood in, and from 7 too low to 9 too high for the others. The permittivities were far better than guessing, but also missed the bars that were set beforehand: the static one through a few crystals with soft modes, and the electronic one narrowly.", "cell": {"method": "Both lattices are from r²SCAN+rVV10 in VASP, and the electrode is strained to fit the film. This is the pair's smallest fit, whose faces needn't be those that would grow. The learned potential PET-MAD, with D3's dispersion, relaxed 32 placings and chose the endings and how the two lie. r²SCAN+rVV10 in our DFT code then relaxed the stack to 0.01 eV/Å, within any symmetry that it nearly had, and with the electrode's last 3 Å held where that potential left it. The DFT runs have no spin. It wasn't searched for unstable modes, and nothing tests whether the two would react.", "film": {"bulk_lattice_lengths_A": [2.502, 2.502, 6.471], "atoms": 48, "thickness_between_outer_atoms_A": 22.9, "plane_at_the_interface_before_relaxing": "3 B and 3 N"}, "electrode": {"bulk_lattice_lengths_A": [2.979, 2.979, 2.979], "atoms": 12, "thickness_between_outer_atoms_A": 9.2, "plane_at_the_interface_before_relaxing": "1 Ru", "strain_in_the_plane": "+2.9% and +2.9%"}, "shortest_distance_across": "2.41 Å, from the electrode's Ru to the film's B"}, "definitions": "The permittivity is along the film's normal. For a film of thickness t, 1/C per area is t/(ε ε₀) plus this one interface's inverse capacitance, and a capacitor's other interface adds its own. t counts from where the film would begin if all its atoms had the density of its middle, and each Å by which that plane is moved into the film adds 11.29/ε m²/F. A negative value only means that the film acts thinner than t. The added oxide thickness is the same quantity in Å of SiO₂. The electrode's imperfect screening is included. A small part of that, the Fermi level's rise within its bands, was worked out from its levels outside the program. Here t counts from 0.29 Å above the electrode's highest atom. Our DFT code's own output counts t from the input's dielectric_boundary, midway between the two sides, and lacks that small part, so it prints another value.", "with_relaxed_ions": {"method": "r²SCAN+rVV10, on 7×7 k-points with 0.15 eV of Gaussian smearing. A charged sheet over the film draws in 3×10¹² electrons per cm², and the values come from a straight line through the potential's change in the film. The ions relax in its field, at 0 K, with the film free along its normal and in shear but clamped in its plane. Constant forces cancel those that the first relaxation left.", "program": "Our DFT code (PAW, 500 eV)", "known_error": "The permittivity was a median of 4% from measurements at room temperature, on 39 crystals, but four of the five measured above 30 came out 18 to 110% too high. The inverse capacitance failed its check, and in trials on about 40 stacks a thicker film, a tighter relaxation or an electrode's finer k-mesh moved it by up to 0.8 m²/F, but for one that then fell into another structure.", "errors_from_the_lines_bend_and_any_leak_alone": {"permittivity": 0.003, "inverse_capacitance_m2_per_F": 0.03}, "static_permittivity": 3.24, "inverse_interface_capacitance_m2_per_F": -5.4, "added_oxide_thickness_A": -1.9}, "with_frozen_ions": {"method": "r²SCAN+rVV10, on 7×7 k-points with 0.15 eV of Gaussian smearing. A charged sheet over the film draws in 3×10¹² electrons per cm², and the values come from a straight line through the potential's change in the film. The ions are frozen.", "program": "Our DFT code (PAW, 500 eV)", "known_error": "The permittivity was 5% too high on average, against 36 measured crystals. This inverse capacitance wasn't compared with measurements. A k-mesh twice as fine moved it by up to 0.3 m²/F on ten electrodes. VASP repeated it within 0.5 on five of the six stacks that had a value in both codes.", "errors_from_the_lines_bend_and_any_leak_alone": {"permittivity": 0.001, "inverse_capacitance_m2_per_F": 0.03}, "electronic_permittivity": 2.72, "inverse_interface_capacitance_m2_per_F": -5.6, "added_oxide_thickness_A": -1.9}, "bulk_crystal": {"method": "The dielectric response of the film's bulk crystal in r²SCAN+rVV10, along the film's normal, at 0 K and in a fixed cell", "program": "our DFT code", "known_error": "Against measurements, the electronic value was 5% too high on average (41 crystals). The static one was a median of 5% off (43), but up to 60% too high where a mode is soft, and over three times too high in rutile.", "pressure_at_this_lattice_GPa": -0.4, "static_permittivity": 3.34, "electronic_permittivity": 2.77}, "structure": {"about": "As relaxed above. The first 48 atoms are the film's.", "cell_in_the_plane_A": [[0.0, 4.334], [-3.753, -2.167]], "symbols": "B N B N B N B N B N B N B N B N B N B N B N B N B N B N B N B N B N B N B N B N B N B N B N B N Al Ru Al Ru Al Ru Al Ru Al Ru Al Ru", "positions_A": "-2.51 1.45 40.03; -1.26 0.73 40.04; -1.26 0.73 36.75; -2.51 1.45 36.75; -2.51 1.45 33.48; -1.26 0.73 33.48; -1.26 0.73 30.20; -2.51 1.45 30.20; -2.51 1.45 26.93; -1.26 0.73 26.93; -1.26 0.73 23.65; -2.51 1.45 23.65; -2.51 1.45 20.38; -1.26 0.73 20.38; -1.27 0.73 17.10; -2.52 1.46 17.16; -3.76 -0.71 40.03; -2.51 2.90 40.04; -2.51 2.90 36.75; -0.01 1.45 36.75; -3.76 -0.71 33.48; -2.51 -1.44 33.48; -2.51 -1.44 30.20; -3.76 -0.71 30.20; -3.76 -0.71 26.93; -2.51 -1.44 26.93; -2.51 -1.44 23.65; -3.76 -0.71 23.65; -3.76 -0.71 20.38; -2.51 -1.44 20.38; -2.51 -1.43 17.10; -0.01 1.45 17.16; -1.26 3.62 40.03; -3.76 0.73 40.04; -0.01 2.90 36.75; -1.26 3.62 36.75; -1.26 3.62 33.48; -0.01 2.90 33.48; -0.01 2.90 30.20; -1.26 3.62 30.20; -1.26 3.62 26.93; -0.01 2.90 26.93; -0.01 2.90 23.65; -1.26 3.62 23.65; -1.26 -0.71 20.38; -3.76 0.73 20.38; -0.01 2.90 17.10; -1.26 -0.71 17.16; -2.51 0.01 6.00; -1.26 2.18 6.68; -0.01 0.01 7.54; -2.51 0.01 8.43; -1.26 2.18 9.20; -0.01 0.01 10.09; -2.51 0.01 10.99; -1.26 2.18 11.72; -0.01 0.01 12.62; -2.51 0.01 13.53; -1.26 2.18 14.17; -0.01 0.01 15.18"}, "run_times": ["structure search with the learned potential PET-MAD and D3 (60 atoms): 218 s on 16 vCPUs (AMD EPYC).", "r²SCAN+rVV10 relaxation of the stack in our DFT code (60 atoms): 96 s on 16 vCPUs (AMD EPYC).", "r²SCAN+rVV10 gating of the stack with frozen ions in our DFT code (60 atoms): 92 s on 16 vCPUs (AMD EPYC).", "r²SCAN+rVV10 gating of the stack with relaxed ions in our DFT code (60 atoms): 308 s on 16 vCPUs (AMD EPYC).", "r²SCAN+rVV10 dielectric response of the bulk crystal in our DFT code (4 atoms): 15 s on 16 vCPUs (AMD EPYC)."]}